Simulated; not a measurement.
{"formula": "YbFe2O4", "space_group": "C2/m", "property": "orbital make-up of the electronic states", "method": {"name": "r²SCAN+U (U = 2.5 eV on Fe), with Löwdin's projections of the states", "program": "our DFT code", "known_error": "In our tests on eleven compounds of Cr to Ni, VASP's U, which acts on other orbitals than our DFT code's, gave the d states 1 to 9 points more of the valence edge, in one made the lowest empty state another band's, and moved the d states' centre up by up to 0.4 eV and the anion's p down by up to 0.6 in the five where those were compared, while another choice of orbitals often changes a share by 10 to 60% of itself."}, "notes": ["Our DFT code projects the states on free atoms' orbitals, made orthogonal by Löwdin's method, and our own script averages over energy, so counts and shares are approximate.", "A shell's centre is the mean energy of the middle 80% of its filled states, over all its element's atoms, and its marks are the means around their 10% and 90% points. Its count includes its share of the bonds, so a formally empty shell has one too.", "What a shell has below the lowest energy that is counted, as in the 2s bands of N, O and F, is left out, so its count can be short.", "Energies are from the Fermi level, and states are counted down to −12 eV. A shell may have gaps between its marks, so its centre is a mean and needn't be a level. Weight in a distant band can pull a mark far out, and the centre too.", "The U lowers the filled states of the shell that it acts on and raises the empty ones, so these figures depend on its size.", "Densities of states are of both spins, and are converged to about 5%, except beside narrow peaks and in dips. Those at the Fermi level are averaged over about 0.1 eV, so beside a steep edge they take in its tail.", "The rest of the states lies in shells that aren't named, such as most elements' outer s, or in no orbital, as between the atoms. Most metals' empty p shells aren't projected on, so their neighbours' counts and shares take in part of that weight.", "The d shell of Yb is wide enough to take in part of the neighbours' states, so its weight in the filled states and at the Fermi level can be too high.", "These states are calculated without spin–orbit coupling, which would split Yb 4f.", "The remaining notes are on the crystal's structure and ground state.", "A real form can lie above another if it is made at high pressure or temperature. DFT can also misrank two forms, as r²SCAN puts rutile above anatase, and hcp Co above bcc.", "r²SCAN binds trivalent Yb too weakly, by about 0.6 eV for each Yb atom beyond its usual error, and divalent YbCl₂ by 0.4, in our tests against measurement. It also puts Yb's filled 4f levels too high, which narrows the gap of a compound of divalent Yb or closes it.", "r²SCAN+U can choose the wrong magnetic order, or give one to a crystal that really has none.", "With a U, an order of the d orbitals can distort a crystal far more than it really does."], "caution": "The crystal's structure or ground state is in some doubt; see the notes after the results.", "structure": {"cell": {"a": 5.996, "b": 3.456, "c": 8.594, "beta": 103.11}, "sites": [["Yb", "2a", 0, 0, 0], ["Fe", "4i", 0.2155, 0, 0.6432], ["O", "4i", 0.1293, 0, 0.3876], ["O", "4i", 0.2924, 0, 0.8727]], "relaxed_in": "r²SCAN+U (U = 2.5 eV on Fe)", "starting_structure": "a measured one from the Crystallography Open Database"}, "values": {"filled_shells": {"Yb 5d": {"electrons_per_atom": 1.1, "centre_eV": -4.83, "lower_mark_eV": -6.7, "upper_mark_eV": -3.2}, "Yb 4f": {"electrons_per_atom": 13.3, "centre_eV": -1.73, "lower_mark_eV": -2.7, "upper_mark_eV": -1.0}, "Fe 3d": {"electrons_per_atom": 5.9, "centre_eV": -6.28, "lower_mark_eV": -8.1, "upper_mark_eV": -2.2}, "O 2p": {"electrons_per_atom": 5.1, "centre_eV": -4.62, "lower_mark_eV": -7.2, "upper_mark_eV": -2.6}}, "states_at_the_fermi_level_per_eV_per_atom": 0.68, "mean_states_per_eV_per_atom_in_ranges_from_the_fermi_level": {"−1.5 to 0 eV": 0.4, "−0.3 to 0 eV": 0.37, "0 to 0.3 eV": 0.51, "0 to 1.5 eV": 0.24}, "shares_at_the_fermi_level_percent": {"Yb 4f": 71, "Fe 3d": 21, "O 2p": 6, "the rest": 2}, "states_at_the_fermi_level_per_eV_per_atom_of_its_element": {"Yb 5d": 0.005, "Yb 4f": 3.36, "Fe 3d": 0.5, "O 2p": 0.076}}, "ground_state": {"method": "r²SCAN+U", "program": "our DFT code", "energy_above_hull_meV_per_atom": 29, "magnetic_order": "ferrimagnetic", "kind_of_order_is_decided_in_this_method": false}, "notes_on_the_results": {"notes": ["Within 1.5 eV of the Fermi level the density of states, per eV and atom and averaged over about 0.1 eV, is highest (1.43) at −1.00 eV. It stays above half of that from −1.18 to −0.88 eV. Unaveraged, it is under 0.002, as in a gap or a very light band, from about −0.73 to −0.43 eV.", "The remaining notes are on the crystal's structure and ground state.", "The crystal's structure is within 0.1 Å of space group R-3m.", "The crystal's relaxation began in space group R-3m with 7 atoms in the primitive cell, and didn't keep that symmetry.", "One compound that might be among its lowest competing phases, Yb₄Fe₉O₁₇ (structure by analogy, space group C2, with 30 atoms in its primitive cell), went uncalculated, so the energy above the hull may be too low.", "Another structure of this formula, one from the Materials Project in space group P2/m, lies 10 meV per atom below the crystal.", "The lowest calculated mixture of competing phases rests on the fitted energy of Fe, with which that metal's compounds are usually off by 0.1 eV for each of its atoms, and seldom by over 0.3. Alloys and other metal-rich compounds of Fe are left out in r²SCAN+U, and one of them might lower the mixture.", "The magnetic order is undecided, since the lowest states are too close to rank with confidence.", "The electrons with a U may settle in several states, and this is the lowest that a search found in this cell.", "The crystal comes out as a metal with its U, which suits insulators: a U favours moments, and an order of charges or orbitals that would open a gap can be missed."]}, "run_times": {"this_property": ["Our DFT code, r²SCAN+U single point with density of states (14 atoms, 726 k-points, 3,971-point k-mesh for the density of states, spin-polarised): 6.6 min on 16 vCPUs (AMD EPYC)."]}}